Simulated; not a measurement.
{"formula": "Ba3CeMnS6", "space_group": "R-3c", "property": "magnetic ground state among collinear orders", "method": {"name": "r²SCAN+rVV10", "program": "dft", "known_error": "On compounds of Ce, Yb and the actinides in our tests, it told rightly whether a magnet has a net moment or is an antiferromagnet in 29 of 41, and gave moments to 30 of 43 that have no magnetic order. Its competing phases and elements may have used any of our builds. Put on one zero, their energies agreed within 0.13 meV per atom in nine of ten, but about one magnetic run in fifty ended in another state."}, "notes": ["The moments are spins alone, and a site's is that within a sphere whose radius is about 0.4 of its atom's shortest bond.", "r²SCAN leaves the 4f electron of trivalent Ce at the Fermi level, which can make an insulator a metal. A partly filled 4f shell has several states in r²SCAN, and a calculation can end in one that is up to 0.1 eV per atom above the lowest.", "Beside the open 4f shell of trivalent Ce, Eu or Yb, the gap in r²SCAN+rVV10 usually opens at the 4f levels, and was 4 to 8 times too narrow in our tests on five oxides.", "The moment on Ce is the spin alone, without the orbital moment, which opposes the spin and is usually larger."], "caution": "Some of these results are doubtful; see the notes after them.", "structure": {"cell": {"a": 12.027, "c": 13.704}, "sites": [["Ba", "18e", 0.3792, 0, 0.25], ["Ce", "6a", 0, 0, 0.25], ["Mn", "6b", 0, 0, 0], ["S", "36f", 0.0257, 0.1806, 0.3847]], "relaxed_in": "r²SCAN+rVV10", "starting_structure": "a guess, made by putting other elements into another crystal's structure, and relaxing or resizing it with learned potentials"}, "values": {"magnetic_order": "ferromagnetic", "kind_of_order_is_decided_in_this_method": false, "net_moment_μB_per_formula_unit": 5.0, "magnetisation_T": 0.2, "site_moments_μB": {"Ce": 0.33, "Mn": 4.22}, "list_of_orders": [{"order": "parallel spins", "energy_meV_per_magnetic_atom": 0}, {"order": "spins opposed in none of the Mn–Mn pairs at 6.85 Å and 2/3 at 7.31 Å", "energy_meV_per_magnetic_atom": 2.6}, {"order": "spins opposed in all of the Mn–Mn pairs at 6.85 Å and all at 7.31 Å (no moment on Ce)", "energy_meV_per_magnetic_atom": 14.0}, {"order": "spins opposed in all of the Mn–Mn pairs at 6.85 Å and 1/3 at 7.31 Å (no moment on Ce)", "energy_meV_per_magnetic_atom": 14.4}]}, "ground_state": {"method": "r²SCAN+rVV10", "program": "dft", "energy_above_hull_meV_per_atom": 0}, "notes_on_the_results": {"notes": ["By their coarse meshes of k-points, the list's energies can be several meV off.", "The magnetic order is undecided, since the lowest states are too close to rank with confidence. One of them has opposed spins and no net moment, and the values are for another.", "This is the lowest state found from seven collinear starts. The list's distances and energies, per Mn, are from rougher runs with fewer k-points, on the structure relaxed from parallel spins. With the full k-points, and relaxed only where that promised a gain, the best other state lies 1.3 meV per Mn higher."]}}